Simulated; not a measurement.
{"reaction": "Si(NMe2)3 → Si(NMe2)2 + NMe2", "what": "Loss of NMe2 from tris(dimethylamido)silicon as a radical, in the gas", "ligands": {"NMe2": "dimethylamido"}, "about": "Each species is calculated as one uncharged molecule in vacuum, in its lowest form found, whatever its form in a real solid, liquid or vapour. Molecules are chosen to fill series, and some have never been made.", "series": ["Loss of NMe2 from M(NMe2)3 as a radical, in the gas", "Loss of X from SiX3 as a radical, in the gas", "Loss of NMe2 from Si(NMe2)ₙ as a radical, in the gas"], "method": {"program": "The DFT code, in Gaussian basis sets, with all electrons and scalar relativity (X2C).", "structures": "Shapes, conformers and spins were searched with the learned potential OrbMol-v2. The lowest few of each spin were then relaxed in PBE0-D3(BJ), which also gave the harmonic vibrations. That used x2c-TZVPPall on C and H, and the energies' basis on other atoms.", "energies": "Single points on those structures, each with a search for lower electronic states, in x2c-TZVPPall (quadruple zeta from K on) with added diffuse functions, and with no counterpoise correction. Open shells are unrestricted, and so is a singlet where that lowers it. Each species has the spin that is lowest in ωB97M-V, which is the main method. ωB97M(2) is a double hybrid.", "CCSD(T)": "On restricted Hartree–Fock orbitals, in x2c-TZVPPall, plus MP2's change on going to x2c-QZVPPall with added diffuse functions. Hf to Hg instead have cc-pwCVTZ-PP and cc-pwCVQZ-PP, with core potentials. The valence is correlated, with any shells just under it, and the rest is frozen. It isn't extrapolated to a complete basis.", "thermal_terms": "An ideal gas at 1 bar, of rigid rotors with PBE0-D3(BJ)'s unscaled harmonic vibrations. The entropy of modes under about 100 cm⁻¹ is damped by Grimme's formula. Only one conformer counts, so entropies and free energies of floppy molecules are rough. All the methods share these terms, and the spin–orbit shift.", "charges_and_bond_orders": "Intrinsic charges and spin populations come from the DFT code's own form of intrinsic atomic orbitals, and bond orders are Wiberg–Mayer indices in similar orbitals.", "spin_orbit_coupling": "Only degenerate radicals' first-order lowering is counted, from their PBE0 orbitals, or for a free atom from the DFT code's built-in PBE atom."}, "check_against_measurements": "This reaction counts as unchecked, as the check had too few cases like it. On 36 measured main-group bond enthalpies (nearly all to H, halogens or alkyls, and none of them to Ga or In), ωB97M-V is off by a mean of 10 kJ/mol (3.1%), and passes the marks that were set beforehand.", "check_of_the_search": "Of 139 random reactions that were searched again, with 2.5 times the effort and other random starts, 0 of 263 species and 2 of 32 saddles came out over 4 kJ/mol lower. The largest fall in a barrier was 41 kJ/mol (13%). The reaction enthalpies moved by a mean of 0.1 kJ/mol (0.04%). That leaves out 1 whose repeat hadn't ended.", "products_less_reactants": {"enthalpy_at_298_K_kJ_per_mol": {"ωB97M-V": 182.8, "PBE0-D3(BJ)": 198.3, "r²SCAN-D4": 196.4, "ωB97M(2)": 189.7, "CCSD(T)": 192.0}, "agreement": "The 5 values agree on its sign. They span 16 kJ/mol, or 9% of ωB97M-V's.", "its_parts_kJ_per_mol": {"ωB97M-V electronic energy": 194.1, "spin–orbit shift": 0.0, "PBE0-D3(BJ) zero-point energy": -11.5, "heating to 298 K": 0.1}, "PBE0-D3(BJ)_entropy_at_298_K_J_per_mol_K": 163, "ωB97M-V_Gibbs_energy_at_1_bar_kJ_per_mol": {"298 K": 134, "500 K": 99, "700 K": 64}, "D3(BJ)_dispersion's_part_of_PBE0's_value_kJ_per_mol": 16.5}, "the_broken_bond_in_PBE0-D3(BJ)": {"ligand": "NMe2", "distances_Å": {"Si–N": 1.728}, "bond_order": 0.89, "relaxed_force_constant_N_per_m": 370, "ligand's_intrinsic_charge_e": -0.33, "ligand's_Bader_charge_e": -0.76, "electronic_energy_to_part_the_unrelaxed_fragments_kJ_per_mol": 252, "their_relaxation_afterwards_kJ_per_mol": {"the rest": -42, "the ligand": -2}}, "ceilings_on_the_rate": {"method": "A rough ceiling, as no path was searched: the equilibrium constant, times the rate at which the two products would rejoin if every collision of hard spheres 5 Å across did so, and at most kT/h. A barrier to rejoining, a change of spin or the need to line up makes the real rate lower, perhaps by powers of ten. It's the forward rate alone, in the high-pressure limit, so a small molecule at a reactor's pressure can be far slower, and a surface far faster. The rates aren't checked against measurements, and an error of 10 kJ/mol changes one 8-fold at 300 °C. The methods share their entropies, whose error can be tenfold too, and isn't in the spread.", "200 °C": {"log10_of_the_rate_per_s": {"ωB97M-V": -1.6, "PBE0-D3(BJ)": -3.3, "r²SCAN-D4": -3.1, "ωB97M(2)": -2.4, "CCSD(T)": -2.7}, "spread_across_methods_in_powers_of_ten": 1.7, "in_ωB97M-V": {"set_by": "the products' parting", "ΔH_kJ_per_mol": 181, "log10_of_the_prefactor_of_exp(−ΔH/RT)_per_s": 18.4}}, "300 °C": {"log10_of_the_rate_per_s": {"ωB97M-V": 1.9, "PBE0-D3(BJ)": 0.5, "r²SCAN-D4": 0.7, "ωB97M(2)": 1.3, "CCSD(T)": 1.1}, "spread_across_methods_in_powers_of_ten": 1.4, "in_ωB97M-V": {"set_by": "the products' parting", "ΔH_kJ_per_mol": 180, "log10_of_the_prefactor_of_exp(−ΔH/RT)_per_s": 18.3}}, "400 °C": {"log10_of_the_rate_per_s": {"ωB97M-V": 4.4, "PBE0-D3(BJ)": 3.2, "r²SCAN-D4": 3.4, "ωB97M(2)": 3.9, "CCSD(T)": 3.7}, "spread_across_methods_in_powers_of_ten": 1.2, "in_ωB97M-V": {"set_by": "the products' parting", "ΔH_kJ_per_mol": 179, "log10_of_the_prefactor_of_exp(−ΔH/RT)_per_s": 18.3}}}, "species": [{"species": "Si(NMe2)3", "name": "tris(dimethylamido)silicon", "formula": "C6H18N3Si", "spin": "doublet", "⟨S²⟩_in_ωB97M-V": 0.752, "starts_relaxed": {"by the learned potential": 32, "by DFT, until clearly higher": 1}, "in_PBE0-D3(BJ)": {"bonds_to_the_centre": [{"ligand": "NMe2", "count": 3, "distances_Å": {"Si–N": 1.728}, "bond_order": 0.89, "relaxed_force_constant_N_per_m": 370, "ligand's_intrinsic_charge_e": -0.33}], "angles_degrees": {"N–Si–N": [108, 110]}, "centre's_charge_e": {"intrinsic": 1.02, "Bader": 2.32}, "centre's_intrinsic_spin_population": 0.68, "dipole_moment_D": 0.96, "highest_filled_level_eV": -4.45, "orbital_gap_eV": 3.3, "zero_point_energy_kJ_per_mol": 650.1, "entropy_at_298_K_J_per_mol_K": 510, "strongest_harmonic_infrared_bands_[cm⁻¹,km/mol]": [[1016, 439], [1243, 182], [1325, 171], [2982, 630], [3016, 274]], "atoms_Å": "Si 0.000 0.000 0.000; C -2.294 -1.256 -1.024; N -1.234 -1.208 -0.052; C -1.082 -2.426 0.703; H -3.261 -1.434 -0.537; H -2.355 -0.309 -1.560; H -2.146 -2.060 -1.758; H -0.238 -2.343 1.391; H -0.901 -3.293 0.054; H -1.980 -2.638 1.297; C 0.064 0.941 -2.590; N -0.280 1.191 -1.214; C -0.769 2.521 -0.964; H -0.813 1.019 -3.247; H 0.477 -0.064 -2.700; H 0.816 1.653 -2.955; H -0.973 2.652 0.098; H -1.700 2.715 -1.516; H -0.042 3.284 -1.272; C 1.098 1.516 2.009; N -0.021 0.727 1.562; C -1.047 0.552 2.556; H 1.855 1.578 1.225; H 1.572 1.080 2.899; H 0.791 2.539 2.265; H -0.662 0.051 3.454; H -1.862 -0.047 2.151; H -1.459 1.520 2.874"}}, {"species": "Si(NMe2)2", "name": "bis(dimethylamido)silicon", "formula": "C4H12N2Si", "spin": "singlet", "spins_tried": ["singlet", "triplet"], "starts_relaxed": {"by the learned potential": 38, "by DFT, until clearly higher": 2}, "in_PBE0-D3(BJ)": {"bonds_to_the_centre": [{"ligand": "NMe2", "count": 2, "distances_Å": {"Si–N": 1.73}, "bond_order": 1.05, "relaxed_force_constant_N_per_m": 393, "ligand's_intrinsic_charge_e": -0.29}], "angles_degrees": {"N–Si–N": [105]}, "centre's_charge_e": {"intrinsic": 0.58, "Bader": 1.51}, "dipole_moment_D": 2.01, "highest_filled_level_eV": -5.84, "orbital_gap_eV": 5.12, "zero_point_energy_kJ_per_mol": 435.8, "entropy_at_298_K_J_per_mol_K": 393, "strongest_harmonic_infrared_bands_[cm⁻¹,km/mol]": [[1003, 250], [1238, 85], [1314, 102], [2995, 354], [3038, 142]], "atoms_Å": "Si 0.000 0.000 0.000; C 2.450 -0.368 -1.462; N 1.207 0.315 -1.198; C 1.069 1.533 -1.964; H 3.286 0.340 -1.405; H 2.626 -1.150 -0.725; H 2.476 -0.820 -2.462; H 0.169 2.070 -1.654; H 0.981 1.327 -3.038; H 1.932 2.194 -1.820; C -0.442 -2.171 1.563; N 0.145 -1.691 0.332; C 0.626 -2.762 -0.507; H 0.307 -2.638 2.213; H -1.226 -2.913 1.367; H -0.888 -1.339 2.114; H -0.145 -3.535 -0.606; H 0.859 -2.396 -1.505; H 1.521 -3.247 -0.096"}}, {"species": "NMe2", "name": "dimethylaminyl radical", "formula": "C2H6N", "smiles": "C[N]C", "spin": "doublet", "⟨S²⟩_in_ωB97M-V": 0.754}], "run_times": ["search over shapes, conformers and spins, with the learned potential OrbMol-v2, 3 runs (9 to 28 atoms): 11 to 108 s each on 4 vCPUs (AMD EPYC).", "PBE0-D3(BJ) relaxations and vibrations, in the DFT code (28 atoms): 95 s on 16 vCPUs (AMD EPYC).", "single points in four functionals, with PBE0's charges and bond orders, in the DFT code (28 atoms): 55 s on 16 vCPUs (AMD EPYC).", "PBE0-D3(BJ) relaxations and vibrations, in the DFT code (19 atoms): 41 s on 8 vCPUs (AMD EPYC).", "single points in four functionals, with PBE0's charges and bond orders, in the DFT code (19 atoms): 64 s on 8 vCPUs (AMD EPYC).", "PBE0-D3(BJ) relaxations and vibrations, in the DFT code (9 atoms): 16 s on 4 vCPUs (AMD EPYC).", "single points in four functionals, with PBE0's charges and bond orders, in the DFT code (9 atoms): 31 s on 4 vCPUs (AMD EPYC).", "CCSD(T) in a triple-zeta basis, and MP2 in a quadruple-zeta one, in the DFT code (28 atoms): 60 s on one H200.", "CCSD(T) in a triple-zeta basis, and MP2 in a quadruple-zeta one, in the DFT code (19 atoms): 128 s on 16 vCPUs (AMD EPYC).", "CCSD(T) in a triple-zeta basis, and MP2 in a quadruple-zeta one, in the DFT code (9 atoms): 28 s on 8 vCPUs (AMD EPYC).", "PBE0-D3(BJ) single points of the two unrelaxed fragments, in the DFT code (19 atoms): 19 s on 8 vCPUs (AMD EPYC)."]}